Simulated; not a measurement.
{"formula": "C16H24Cl2N2O4", "space_group": "P-1", "property": "orbital make-up of the electronic states", "method": {"name": "r²SCAN+rVV10, with Löwdin's projections of the states", "program": "our DFT code", "known_error": "In our tests on 61 crystals, our DFT code and VASP agreed within 0.05 eV on a centre and 1 point on a share nine times in ten, but another choice of orbitals often changes a share by 10 to 60% of itself, and typically moves a centre by 0.1 eV, or by 0.3 for an early metal's d and 0.7 for a metal's p."}, "notes": ["Our DFT code projects the states on free atoms' orbitals, made orthogonal by Löwdin's method, and our own script averages over energy, so counts and shares are approximate.", "A shell's centre is the mean energy of the middle 80% of its filled states, over all its element's atoms, and its marks are the means around their 10% and 90% points. Its count includes its share of the bonds, so a formally empty shell has one too.", "Energies are from the valence-band top, and states are counted down to −12 eV. A shell may have gaps between its marks, so its centre is a mean and needn't be a level. Weight in a distant band can pull a mark far out, and the centre too.", "The shares of the highest filled and the lowest empty state are means over any states that are degenerate with them. Those within 0.3 eV can differ, since a flatter band nearby can outweigh that state.", "The rest of the states lies in shells that aren't named, such as most elements' outer s, or in no orbital, as between the atoms."], "caution": "Some of these results are doubtful; see the notes after them.", "values": {"filled_shells": {"C 2p": {"electrons_per_atom": 2.7, "centre_eV": -5.6, "lower_mark_eV": -9.4, "upper_mark_eV": -2.6}, "H 1s": {"electrons_per_atom": 0.6, "centre_eV": -5.91, "lower_mark_eV": -10.3, "upper_mark_eV": -3.2}, "O 2p": {"electrons_per_atom": 4.6, "centre_eV": -3.69, "lower_mark_eV": -7.2, "upper_mark_eV": -0.9}, "N 2p": {"electrons_per_atom": 3.5, "centre_eV": -7.89, "lower_mark_eV": -10.9, "upper_mark_eV": -4.2}, "Cl 3p": {"electrons_per_atom": 5.1, "centre_eV": -3.75, "lower_mark_eV": -6.8, "upper_mark_eV": -2.0}}, "shares_within_0.3_eV_of_the_valence_band_top_percent": {"C 2p": 54, "O 2p": 27, "Cl 3p": 17, "the rest": 2}, "shares_within_0.3_eV_of_the_conduction_band_bottom_percent": {"C 2p": 51, "O 2p": 44, "H 1s": 1, "the rest": 3}, "shares_of_the_highest_filled_state_percent": {"C 2p": 52, "O 2p": 29, "Cl 3p": 16, "N 2p": 1, "the rest": 2}, "shares_of_the_lowest_empty_state_percent": {"C 2p": 51, "O 2p": 44, "N 2p": 1, "Cl 3p": 1, "the rest": 3}}, "structure": {"cell": {"a": 5.095, "b": 8.584, "c": 10.194, "alpha": 113.84, "beta": 94.91, "gamma": 95.25}, "sites": [["C", "2i", 0.0266, 0.2919, 0.0702], ["C", "2i", 0.0586, 0.1664, 0.625], ["C", "2i", 0.0822, 0.1848, 0.1555], ["C", "2i", 0.1688, 0.8718, 0.4987], ["C", "2i", 0.2112, 0.0365, 0.6147], ["C", "2i", 0.2132, 0.2994, 0.3096], ["C", "2i", 0.2737, 0.4079, 0.075], ["C", "2i", 0.4658, 0.403, 0.3045], ["H", "2i", 0.0472, 0.7895, 0.0435], ["H", "2i", 0.0781, 0.3869, 0.3691], ["H", "2i", 0.1013, 0.8909, 0.8432], ["H", "2i", 0.1249, 0.6272, 0.8838], ["H", "2i", 0.2165, 0.0931, 0.1015], ["H", "2i", 0.2277, 0.4969, 0.0275], ["H", "2i", 0.2649, 0.2226, 0.3685], ["H", "2i", 0.274, 0.595, 0.2852], ["H", "2i", 0.3973, 0.6822, 0.7544], ["H", "2i", 0.4202, 0.3315, 0.0166], ["H", "2i", 0.4301, 0.5105, 0.5897], ["H", "2i", 0.4255, 0.4122, 0.77], ["O", "2i", 0.0898, 0.3147, 0.7262], ["O", "2i", 0.2991, 0.7534, 0.4885], ["N", "2i", 0.4002, 0.5118, 0.2266], ["Cl", "2i", 0.473, 0.078, 0.7519]], "relaxed_in": "r²SCAN+rVV10", "starting_structure": "a measured one from the Crystallography Open Database"}, "ground_state": {"method": "r²SCAN+rVV10", "program": "our DFT code", "energy_above_hull_meV_per_atom": 199, "magnetic_order": "none"}, "notes_on_the_results": {"notes": ["What a shell has below the lowest energy that is counted, as in the 2s bands of N, O and F, is left out, so its count can be short. That limit may run through a band here, so the marks and centres of H 1s and N 2p may depend on it.", "The remaining notes are on the crystal's structure and ground state.", "In our tests on crystals of molecules, so narrow a gap in r²SCAN+rVV10 was typically 25 to 40% narrower than HSE06's, which may itself be too narrow."]}, "run_times": {"this_property": ["Our DFT code, r²SCAN+rVV10 single point with density of states (48 atoms, 60 k-points, 462-point k-mesh for the density of states): 78 s on 16 vCPUs (AMD EPYC)."]}}